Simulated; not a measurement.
{"formula": "GaBO3", "space_group": "R-3c", "property": "the band gap in LAK, TASK, mTASK or HLE17, semilocal stand-ins for a hybrid", "method": {"name": "a meta-GGA made for gaps, starting from the crystal as relaxed in r²SCAN", "program": "VASP 6.6.1", "settings": {"functional": "mTASK"}, "run_in": "mTASK", "in_general": "Each meta-GGA is self-consistent on the ground state's structure and magnetic order, without spin–orbit coupling. Against measured gaps, our mean signed errors for s–p semiconductors and for insulators over 4.5 eV were: TASK +0.1 and −0.5 eV, mTASK +0.4 and +0.5, LAK −0.2 and −2.4, HLE17 −0.3 and −1.7, and r²SCAN −0.6 and −2.5. All were low for oxides with empty d shells, and TASK averaged −0.7 in oxides and fluorides. VASP gives the levels, and our own scripts find the band edges. Any check in GPAW calls Libxc through a wrapper of our own for LAK and HLE17, and makes some of its PAW files afresh."}, "structure": {"cell": {"a": 4.572, "c": 14.198}, "sites": [["Ga", "6b", 0, 0, 0], ["B", "6a", 0, 0, 0.25], ["O", "18e", 0.301, 0, 0.25]], "relaxed_in": "r²SCAN", "starting_structure": "a measured one from the Crystallography Open Database"}, "values": {"band_gap_in_mTASK_in_eV": 6.22, "excess_of_the_least_direct_gap_over_the_band_gap_in_mTASK_in_eV": 0.05}, "notes_on_the_results": {"notes": ["Band gap in mTASK, by VASP, on the structure that r²SCAN gave: 6.22 eV, indirect, from a point near k = (0.28, 0.28, 0) to Γ. The least direct gap is 6.27 eV, at Γ. Here k is in the reciprocal axes of the conventional cell.", "Band gap in r²SCAN itself, by our DFT code in the ground state: 5.03 eV, direct, at Γ."]}, "run_times": {"this_calculation": ["VASP, mTASK ground state and band-edge search (10 atoms, 100 k-points): 89 s on 16 vCPUs (AMD EPYC)."]}}